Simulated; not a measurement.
{"formula": "Ag4ZrS4", "space_group": "I-42m", "property": "phonon spectrum", "method": {"name": "harmonic phonons by finite displacements in r²SCAN", "program": "Our DFT code for the forces and phonopy 4.13 for the interpolation, with our own scripts for the force constants and sums", "known_error": "In our tests of r²SCAN, 11 of 136 crystals with a measured structure had an imaginary mode, and in 7 crystals whose lowest mode was at 20i to 73i cm⁻¹, VASP's lay within 9 cm⁻¹ of it."}, "notes": ["The force constants are from frozen waves at 4 distinct wavevectors, on a superlattice that is at least 12 Å across.", "The LO–TO splitting is from Born charges and ε∞ found by perturbation theory in our DFT code with r²SCAN.", "The optical frequencies at Γ are without the shift of the longitudinal modes.", "The zone's boundary is listed only where a wave doubles the cell.", "The dispersion's lines are in the reciprocal axes of the conventional cell, and run from Γ up to the wave that doubles the primitive cell. A point with * is interpolated, which is least sure for the lowest branches, and can make a real mode imaginary. At ζ = 0 the longitudinal modes have their shift for that direction.", "A negative frequency is an imaginary one.", "Wavevectors q are in the reciprocal axes of the conventional cell.", "The remaining notes are on the crystal's structure and ground state.", "r²SCAN puts Cu's and Ag's filled d levels too high, so such a compound's gap is typically 0.6 to 1.1 eV too narrow, and can close."], "caution": "Some of these results are doubtful; see the notes after them.", "structure": {"cell": {"a": 6.127, "c": 11.105}, "sites": [["Ag", "4c", 0, 0.5, 0], ["Ag", "4e", 0, 0, 0.2829], ["Zr", "2a", 0, 0, 0], ["S", "8i", 0.2294, 0.2294, 0.1262]], "relaxed_in": "r²SCAN", "starting_structure": "a calculated one from the Alexandria database"}, "values": {"has_imaginary_modes": true, "most_imaginary_frequency_cm-1": -17, "most_imaginary_at": "q = (1/2, 1/2, 0)", "highest_frequency_cm-1": 394, "optical_frequencies_at_gamma_cm-1": [19, 19, 36, 61, 72, 75, 75, 87, 87, 113, 151, 151, 185, 185, 199, 207, 216, 216, 220, 229, 370, 374, 374, 381], "highest_longitudinal_frequency_at_gamma_cm-1": 394, "frequencies_at_zone_boundary_cm-1": {"q = (1/2, 1/2, 0)": [-17, 17, 21, 42, 44, 51, 66, 74, 78, 79, 94, 112, 131, 150, 156, 166, 175, 180, 208, 218, 219, 227, 237, 377, 378, 381, 381], "q = (1/2, 0, 1/2)": [18, 27, 28, 33, 46, 57, 66, 70, 77, 83, 87, 105, 132, 146, 150, 169, 180, 194, 210, 211, 222, 226, 229, 373, 377, 380, 386], "q = (0, 0, 1)": [22, 22, 30, 30, 32, 42, 70, 74, 74, 78, 91, 91, 132, 158, 158, 175, 175, 189, 206, 215, 218, 218, 234, 375, 375, 377, 388]}, "dispersion_cm-1": {"(ζ, 0, 0)": {"ζ = 0": [0, 0, 0, 19, 21, 36, 61, 72, 75, 75, 87, 88, 113, 151, 153, 185, 185, 199, 207, 216, 220, 222, 229, 370, 374, 381, 394], "ζ = 1/2*": [15, 26, 29, 33, 49, 54, 67, 69, 77, 85, 86, 105, 137, 141, 150, 168, 187, 187, 210, 211, 223, 226, 228, 372, 379, 380, 386], "ζ = 1": [22, 22, 30, 30, 32, 42, 70, 74, 74, 78, 91, 91, 132, 158, 158, 175, 175, 189, 206, 215, 218, 218, 234, 375, 375, 377, 388]}, "(ζ, ζ, 0)": {"ζ = 0": [0, 0, 0, 19, 21, 36, 61, 72, 75, 75, 87, 88, 113, 151, 153, 185, 185, 199, 207, 216, 220, 222, 229, 370, 374, 381, 394], "ζ = 1/4*": [16, 21, 27, 29, 38, 55, 63, 73, 77, 79, 91, 96, 129, 147, 148, 174, 181, 190, 212, 214, 220, 225, 232, 371, 377, 380, 388], "ζ = 1/2": [-17, 17, 21, 42, 44, 51, 66, 74, 78, 79, 94, 112, 131, 150, 156, 166, 175, 180, 208, 218, 219, 227, 237, 377, 378, 381, 381]}, "(0, 0, ζ)": {"ζ = 0": [0, 0, 0, 19, 19, 36, 61, 72, 75, 75, 87, 87, 120, 151, 151, 185, 185, 199, 215, 216, 216, 220, 229, 374, 374, 381, 388], "ζ = 1/2*": [17, 17, 25, 25, 34, 36, 65, 74, 75, 75, 89, 89, 125, 154, 154, 180, 180, 194, 210, 217, 217, 218, 232, 374, 374, 379, 388], "ζ = 1": [22, 22, 30, 30, 32, 42, 70, 74, 74, 78, 91, 91, 132, 158, 158, 175, 175, 189, 206, 215, 218, 218, 234, 375, 375, 377, 388]}}, "density_of_states": {"bin_width_cm-1": 20, "percent_of_modes": [4, 12, 6, 12, 8, 2, 4, 7, 6, 5, 9, 9, 0, 0, 0, 0, 0, 0, 9, 6], "percent_imaginary": 0.4}, "mean_frequency_cm-1": null, "zero_point_energy_meV_per_atom": null, "vibrational_entropy_J_per_K_mol_atoms": null, "isochoric_heat_capacity_J_per_K_mol_atoms": null}, "ground_state": {"method": "r²SCAN", "program": "our DFT code", "energy_above_hull_meV_per_atom": 51, "magnetic_order": "none"}, "notes_on_the_results": {"notes": ["There are imaginary modes at 1 of the 4 wavevectors that were calculated. The lowest calculated mode is 17i cm⁻¹ at q = (1/2, 1/2, 0). It has 85% of its kinetic energy on Ag and 15% on S, and moves the atoms mostly perpendicular to c. Ag moves furthest. So the crystal would probably distort at 0 K, unless zero-point motion prevents it. Heat can make such a structure stable, which harmonic phonons can't show.", "The sums over the modes don't count as values, since they need every mode to be real. With every imaginary mode, which is 0.4% of all, taken as a real one of the same size, the sums over the zone give a mean frequency of 158 cm⁻¹, a zero-point energy of 29.4 meV per atom, and at 298 K an entropy of 40.9 and a heat capacity of 23.3 J/(K·mol of atoms). The lowest gap in the spectrum runs from 159 to 166 cm⁻¹."]}, "run_times": {"this_property": ["Our DFT code, r²SCAN single point, 11 runs (9 atoms, 128 k-points): 15 to 26 s each on 4 vCPUs (AMD EPYC), summing to 4.0 min.", "Our DFT code, r²SCAN single point, 29 runs (18 atoms, 64 k-points): 9 to 25 s each on 16 vCPUs (AMD EPYC), summing to 7.6 min.", "Our DFT code, r²SCAN DFPT permittivity and Born charges with their ground state (9 atoms, 75 k-points, further k-points of its own for the field's response): 16 s on 16 vCPUs (AMD EPYC).", "phonopy, phonon spectrum and thermal properties from given force constants (9 atoms): 2 s on 4 vCPUs (AMD EPYC).", "phonopy, phonon density of states from given force constants (9 atoms): 2 s on 4 vCPUs (AMD EPYC).", "phonopy, phonon dispersion from given force constants (9 atoms): 2 s on 4 vCPUs (AMD EPYC).", "Together these used 2.4 vCPU-hours."]}}